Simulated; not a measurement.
{"formula": "ZnV2O6", "space_group": "C2/m", "property": "point defect", "of": {"defect": "V vacancy"}, "method": {"name": "HSE06 supercell at one k-point, with the atoms relaxed from where r²SCAN left them after a search in PBEsol, and corrected for its size, with r²SCAN's changes of energy in a larger supercell of 144 atoms", "program": "VASP 6.6.1, with our DFT code for the band gap and the permittivities, and pydefect 0.10.1 for the correction", "known_error": "This sort of defect wasn't checked systematically, but donors' levels deeper than 0.1 eV were 0.3 eV from measured ones on average, and anion vacancies' 0.5 eV; those tests had no larger supercell and no relaxation in the hybrid."}, "notes": ["Charges from +1 to −5 were calculated, in a supercell of 72 atoms whose images lie 9.6 Å apart. There, at one mean-value k-point, away from Γ, VASP relaxed 56 defect structures with PBEsol, and then, with r²SCAN, the best at each charge that the defect held. A relaxation stops, often at its first step in the second functional, once it is predicted to gain under 4 meV more in the first or 8 meV in the second, and that gain is counted. One that runs out of steps may have up to 50 meV left. The size correction (after Kumagai and Oba) uses a static permittivity of 10 to 27 by axis.", "The remaining notes are on the crystal's structure and ground state.", "A measured crystal that otherwise matches it is reported with a distortion to a lower symmetry, which the calculated one lacks.", "In our tests on thirteen oxides of pentavalent V, the gap in r²SCAN was from 13% narrower than the measured one to 30% wider, and more often wider."], "caution": "Some of these results are doubtful; see the notes after them.", "structure": {"cell": {"a": 9.265, "b": 3.478, "c": 6.632, "beta": 110.34}, "sites": [["Zn", "2a", 0, 0, 0], ["V", "4i", 0.1958, 0, 0.6607], ["O", "4i", 0.0379, 0, 0.7276], ["O", "4i", 0.3059, 0, 0.4325], ["O", "4i", 0.3458, 0, 0.8888]], "relaxed_in": "r²SCAN", "starting_structure": "a calculated one from the Materials Project"}, "values": {"host_band_gap_eV": 3.99, "stable_charges": [1, 0, -1, -5], "further_charges_may_be_stable": true, "transition_levels": [{"charges": "+1/0", "above_valence_band_eV": 1.53, "below_conduction_band_eV": 2.45}, {"charges": "0/-1", "above_valence_band_eV": 1.61, "below_conduction_band_eV": 2.37}, {"charges": "-1/-5", "above_valence_band_eV": 2.69, "below_conduction_band_eV": 1.29}], "capture_of_a_carrier": {"charge_before": 0, "captures": "electron", "zero_phonon_line_eV": 2.37, "relaxation_energy_eV": 2.04, "mean_phonon_energy_meV": null, "huang_rhys_factor": null, "classical_barrier_to_nonradiative_capture_eV": null, "emission_peak_if_radiative_eV": null, "emission_width_at_300_K_eV": null}}, "ground_state": {"method": "r²SCAN", "program": "our DFT code", "energy_above_hull_meV_per_atom": 5, "magnetic_order": "none"}, "repeats": [{"of": "the study of a defect in HSE06", "report": ["Where the record gives no value, any figure that this repeat has for it isn't a value either.", "Our DFT code repeated one HSE06 run for each charge that counts, on the structure that was picked from VASP's runs, with its own PAW files. Counting from the valence-band top, it has (+1/0) at 1.50 eV (1.53 eV); (0/−1) at 1.59 eV (1.61 eV); (−1/−5) at 2.71 eV (2.69 eV). The defect's emission peaks at 0.26 eV (0.33 eV). The band is 0.83 eV wide (0.81 eV) at 300 K, but that keeps the phonons' energy from VASP's forces. The light is that of the transition that was picked from VASP's levels, and its relaxation is 2.14 eV (2.04 eV). VASP's values are in brackets. The relaxations, the gap, the step from the supercell's k-point to the true valence-band top and the permittivity weren't repeated. Our DFT code's orbitals weren't examined, so VASP's runs decide which states count. The larger supercell wasn't repeated, so our DFT code's energies are the first one's, with the changes that VASP found in the larger.", "The repeat doesn't remove any doubt that the notes give."], "run_times": {"this_calculation": ["Our DFT code, HSE06 single point, 9 runs (1 k-point): from 46 s (71 atoms, charged cell) to 2.6 min (71 atoms, spin-polarised, charged cell) on 16 vCPUs (AMD EPYC), summing to 13 min.", "pydefect, finite-size charge corrections, 7 runs: 2 to 3 s each on 4 vCPUs (AMD EPYC), summing to 17 s.", "Our DFT code, r²SCAN single point with band energies (9 atoms, 240 k-points, bands at 26 k-points): 12 s on 4 vCPUs (AMD EPYC).", "Together these used 3.4 vCPU-hours."]}}], "notes_on_the_results": {"notes": ["VASP then relaxed the perfect cell and eight of the defect's structures in HSE06, on the same lattice. The perfect cell's atoms moved by up to 0.04 Å, which gained 0.35 eV, and the defect's structures were given the same moves beforehand. The valence-band top is the perfect cell's highest level, moved by r²SCAN's step from its k-point to the true top. The gap of 3.99 eV is HSE06's by our DFT code on r²SCAN's structure, plus the 0.17 eV by which relaxing widened it at the cell's k-point.", "With r²SCAN, VASP also relaxed the states that are stable or nearly so in a larger supercell, of 144 atoms whose images lie 12.6 Å apart, and corrected them likewise. That changed their energies by 0.00 eV at +1, +0.06 eV at 0, +0.04 eV at −1, 0.00 eV at −2, −0.14 eV at −3, +0.18 eV at −4 and +0.26 eV at −5. HSE06 wasn't run in that cell, and its energies at those charges are given the same changes.", "As the Fermi level rises through the gap, the defect's charge goes from +1 to 0, then −1, then −5. (+1/0) lies 1.53 eV above the valence-band top and 2.45 eV below the conduction-band bottom. (0/−1) lies 1.61 eV above the valence-band top and 2.37 eV below the conduction-band bottom. (−1/−5) lies 2.69 eV above the valence-band top and 1.29 eV below the conduction-band bottom. It takes more than one electron at once (negative U), and there the charge −2 lies 0.30 eV higher, −3 lies 0.86 eV higher and −4 lies 0.15 eV higher.", "Counting from the valence-band top, the study from r²SCAN's energies, in HSE06's gap of 3.82 eV on r²SCAN's structure, has (+1/0) at 1.27 eV; (0/−1) at 1.45 eV; (−1/−5) at 2.51 eV.", "At a charge of −5, one Zn atom nearby moves 3.0 Å, into the empty site, and then has 4 O at 1.84 to 2.04 Å. At a charge of −1, with two unpaired electrons and 95% of the atoms' spin on two O, one O atom nearby moves 1.2 Å, and then has 1 O at 1.21 Å. At a charge of 0, with one unpaired electron and 90% of the atoms' spin on two O, one O atom nearby moves 1.7 Å, into the empty site, and then has 2 O at 1.27 to 1.41 Å. At a charge of +1, one O atom nearby moves 1.3 Å towards the site, and then has 2 O at 1.36 to 1.43 Å, while one other O atom moves 1.2 Å towards the site, and 4 atoms have between them formed 3 O–O bonds of 1.36 to 1.44 Å.", "The defect's own relaxation in HSE06 gained 0.10 eV at +1, 0.03 eV at 0, 0.12 eV at −1, 0.03 eV at −2, 0.06 eV at −3, 0.16 eV at −4 and 0.09 eV at −5.", "At a charge of 0 the defect can capture an electron from the conduction-band bottom, which frees 2.37 eV. The atoms then rearrange, by 9.2 amu^½ Å in mass-weighted distance, and give 2.04 eV to phonons, so the emission peaks at 0.33 eV. Of that relaxation, 0.05 eV is the correction for the cell's size, mostly for the ions' polarisation beyond it. The motion and its forces are only those within the cell. An atom moves by 1.5 Å or more, so that distance is too long if a like site lies nearer. By the forces that set off that motion, the phonons' mean energy is 33 meV, and so the Huang–Rhys factor is 62. That makes the band 0.61 eV wide at half its height in the cold, and 0.81 eV at 300 K. The two states' parabolas cross 0.01 eV up, which is the classical barrier to capture without light. Any error in HSE06's gap passes into these energies. One pair of parabolas doesn't describe so long a move, so the phonons' energy, the Huang–Rhys factor and the barrier can't be trusted. By these energies so much of what the capture frees goes to phonons that it would hardly give light, so its peak and width are only for information. In our one test, HSE06 put the emission of C in GaN 0.6 eV too low.", "At a charge of −3 at least one starting structure didn't settle, or rearranged the whole cell, and is left out. At a charge of −3 or above, the vacancy's holes can bond the anions around it in many ways. So further starting structures brought those anions together, or moved one towards the empty site. The most promising new structures, if any, were also relaxed in r²SCAN, and count where it finds them clearly lower. A still lower one isn't ruled out. At a charge of −5 the correction for the cell's size is 2.7 eV. It takes the charge as a point, and hasn't been tested here at so high a charge, so what rests on that state is less sure than usual.", "Each charge's spin was chosen at a k-point that splits degenerate levels, and in PBEsol unless another came close there, so a higher one may be the true one. At a charge of −5 it has in effect become Zn on V's site beside a vacancy of Zn. No barrier to that change was calculated, so a plain vacancy may persist, with other levels. Only the nearest neighbours are listed, so longer bonds may be left out.", "The study in r²SCAN has these doubts, which the hybrid hasn't tested. With the Fermi level at the valence-band top, Zn on V's site and a distant vacancy of Zn together cost 1.3 eV less, so there this vacancy may turn into such a pair.", "The charge 0 is stable by only 0.04 eV, which is within this method's error, so it may not be stable at all. In such a compound of V, HSE06's gap may be too wide as well as too narrow, and the levels' depths err with it."]}, "run_times": {"this_property": ["Our DFT code, r²SCAN single point (9 atoms, 108 k-points): 6 s on 4 vCPUs (AMD EPYC).", "Our DFT code, HSE06 single point with band energies (9 atoms, 108 k-points, bands at 6 k-points): 59 s on 16 vCPUs (AMD EPYC).", "Our DFT code, r²SCAN single point with band energies (9 atoms, 240 k-points, bands at 4 k-points): 9 s on 4 vCPUs (AMD EPYC).", "Our DFT code, r²SCAN DFPT Γ-point phonons, permittivity and Born charges with their ground state (9 atoms, 144 k-points, further k-points of its own for the field's response): 16 s on 16 vCPUs (AMD EPYC).", "pydefect, finite-size charge corrections, 84 runs: 1 to 6 s each on 4 vCPUs, summing to 3.5 min.", "Its runs, timed or not, include those on the perfect crystal, and the semilocal search for the defect's structures."]}}